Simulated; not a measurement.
{"formula": "RbLiZrS3", "space_group": "P2_1/m", "property": "spin–orbit splittings at the band edges", "method": {"name": "r²SCAN with spin–orbit coupling", "program": "dft", "known_error": "In our tests on 11 semiconductors with no atom heavier than tellurium, r²SCAN's split-off energies were typically 5% under the measured ones (in Carrier and Wei, arXiv:cond-mat/0403409), while its gaps are usually too narrow, and its spin splittings have had only one test against measurement (Sakano et al., arXiv:1205.3005)."}, "notes": ["The bands, and so the gap, were made self-consistent with spin–orbit coupling, with no atom moved.", "The crystal has an inversion, which with time reversal keeps every level twofold, so no band's spins are split.", "Coordinates of k are in the reciprocal axes of the conventional cell.", "The remaining notes are on the crystal's structure and ground state.", "The gap in r²SCAN is typically 20 to 30% too narrow, by our tests."], "values": {"r²SCAN_gap_without_the_coupling_eV": 1.88, "r²SCAN_gap_with_the_coupling_eV": 1.87, "valence_top_at": "Γ", "conduction_bottom_at": "zone-boundary point k = (0, 0, 0.5)", "valence_spin_splitting_meV": 0, "valence_spin_splitting_coefficient_α_eV_Å": 0, "conduction_spin_splitting_meV": 0, "conduction_spin_splitting_coefficient_α_eV_Å": 0}, "structure": {"cell": {"a": 8.78, "b": 3.849, "c": 9.28, "beta": 110.45}, "sites": [["Rb", "2e", 0.2185, 0.25, 0.2573], ["Li", "2e", 0.076, 0.25, 0.6009], ["Zr", "2e", 0.6778, 0.25, 0.1565], ["S", "2e", 0.1376, 0.25, 0.8705], ["S", "2e", 0.5289, 0.25, 0.8523], ["S", "2e", 0.7889, 0.25, 0.441]], "relaxed_in": "r²SCAN", "starting_structure": "a calculated one from the Alexandria database"}, "ground_state": {"method": "r²SCAN", "program": "dft", "energy_above_hull_meV_per_atom": 2, "magnetic_order": "none"}, "notes_on_the_results": {"notes": ["Without the coupling, neither edge is a threefold level that lies clear of the other bands, so no split-off energy is given."]}, "run_times": {"this_property": ["r²SCAN+SOC single point with band energies (12 atoms, 36 k-points, with a search for the band edges over many further k-points): 16 s on 16 vCPUs (Intel Xeon)."]}}